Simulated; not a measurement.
{"formula": "TlNi2SbO6", "space_group": "R3", "property": "magnetic ordering temperature, exchange couplings and magnons", "method": {"name": "r²SCAN linear response, with a classical Monte Carlo", "program": "The DFT code and UppASD 6.0.2"}, "notes": ["The spins are turned slightly, with all the electrons free to relax, and the energy is mapped on E = −Σ J e·e over pairs of unit vectors, so a positive J favours parallel spins.", "The response leaves out the U with which the crystal was relaxed.", "The Curie–Weiss temperature is much rougher than an ordering temperature, and can have the wrong sign where couplings compete.", "A coupling's neighbours are the number of such pairs that an atom of its first site has, on average.", "With the same couplings, quantum spins S would have mean-field and Curie–Weiss temperatures (S + 1)/S times as large as these classical ones.", "An element's sites are numbered as they come in the structure.", "The values leave out spin–orbit coupling.", "The remaining notes are on the crystal's structure and ground state.", "In our tests on oxides of divalent Mn or Ni, the gap in r²SCAN with a U was mostly too narrow, by up to 1.8 eV.", "r²SCAN+U can choose the wrong magnetic order, or give one to a crystal that really has none."], "values": {"curie_temperature_K": 116, "mean_field_temperature_K": 177, "curie_weiss_temperature_K": -186, "model_keeps_the_order": true, "magnon_bandwidth_meV": 47, "mean_spins_with_what_they_induce_μB": {"Ni1": 1.94, "Ni2": 1.94}, "chief_couplings": [{"pair": "Ni1–Ni2", "distance_Å": 3.78, "neighbours": 3, "spins": "opposed", "J_meV": -2.9}, {"pair": "Ni1–Ni2", "distance_Å": 3.94, "neighbours": 3, "spins": "opposed", "J_meV": -12.5}, {"pair": "Ni2–Ni2", "distance_Å": 5.62, "neighbours": 6, "spins": "parallel", "J_meV": -0.39}]}, "structure": {"cell": {"a": 5.292, "c": 14.149}, "sites": [["Tl", "3a", 0, 0, 0], ["Ni", "3a", 0, 0, 0.2122], ["Ni", "3a", 0, 0, 0.7218], ["Sb", "3a", 0, 0, 0.5172], ["O", "9b", 0.0067, 0.323, 0.1222], ["O", "9b", 0.0665, 0.7008, 0.2812]], "relaxed_in": "r²SCAN+U (U = 2.4 eV on Ni)", "starting_structure": "a calculated one from the Alexandria database"}, "ground_state": {"method": "r²SCAN+U", "program": "dft", "energy_above_hull_meV_per_atom": 10, "magnetic_order": "ferrimagnetic"}, "notes_on_the_results": {"notes": ["In this calculation it is an insulator.", "All of one atom's couplings add up to: Ni1 +46.1, Ni2 +45.4 meV. In such a sum each counts as positive where it favours this order. The model fades them out between 7 and 14 Å, and each sum is of the faded ones, though the chief couplings are given whole. In the model, parallel spins lie 47 meV per spin above this order, with the structure held.", "In the model this order is stable against every small turn, so no spiral, canting or other order lies lower.", "The magnons are from linear spin-wave theory without anisotropy, and long waves travel at 16 km/s.", "The response is on a k-mesh of 343 points, with a smearing of 0.05 eV.", "For Cr, Mn, Fe and Ni, r²SCAN's couplings are usually too strong (judging by Alaei et al., arXiv:2504.15764). Classical spins order too low, which partly hides that in the temperature.", "The remaining notes are on the crystal's structure and ground state.", "Its opposed Ni moments are equal, as in an antiferromagnet, and it counts as ferrimagnetic only because no symmetry relates their sites."]}, "run_times": {"this_property": ["r²SCAN single point (10 atoms, 5×5×5 k-mesh, spin-polarised, light settings): 13 s on 4 vCPUs (Intel Xeon).", "r²SCAN single point with exchange couplings (10 atoms, 7×7×7 k-mesh, spin-polarised): 3.6 min on 16 vCPUs (Intel Xeon).", "UppASD, classical Heisenberg Monte Carlo temperature scan with the model's ground state and spin waves (2 spins and 188 couplings per cell, supercells of some thousands of spins): 94 s on 2 vCPUs (AMD EPYC).", "Together these used 61 vCPU-minutes."]}}